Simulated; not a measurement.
{"formula": "K2CaZnAs2", "space_group": "Ibam", "property": "effective masses", "method": {"name": "r²SCAN+rVV10 without spin–orbit coupling or phonons, as the bare bands' conductivity masses, averaged over each edge's carriers at 300 K", "program": "The DFT code and BoltzTraP2 26.3.1", "known_error": "In our tests against HSE06 with spin–orbit coupling, r²SCAN's mean masses were 8% off for the electrons of 12 semiconductors and 13% off for the holes of nine, which were mostly too light."}, "notes": ["A carrier's mass is the harmonic mean over directions.", "The distance to the next band is the least at one k-point, among the states within 0.1 eV of the edge.", "Coordinates of k are in the reciprocal axes of the conventional cell.", "The remaining notes are on the crystal's structure and ground state.", "The gap in r²SCAN+rVV10 is typically 20 to 30% too narrow, by our tests."], "values": {"electron_mass_mₑ": 0.22, "electron_masses_by_direction_mₑ": {"along c": 0.18, "along a": 0.23, "along b": 0.26}, "electron_density_of_states_mass_mₑ": 0.21, "effective_density_of_conduction_states_at_300_K_per_cm3": 2.5e+18, "conduction_bottom_at": "Γ", "distance_to_the_next_conduction_band_eV": 0.44, "hole_mass_mₑ": 1.1, "hole_masses_by_direction_mₑ": {"along a": 0.57, "along c": 1.7, "along b": 3.3}, "hole_density_of_states_mass_mₑ": 2.2, "effective_density_of_valence_states_at_300_K_per_cm3": 8e+19, "valence_top_at": "near k = (0.43, 0.01, 0.05)", "distance_to_the_next_valence_band_eV": 0.19}, "structure": {"cell": {"a": 6.68, "b": 14.918, "c": 6.745}, "sites": [["K", "8j", 0.2234, 0.3203, 0], ["Ca", "4a", 0, 0, 0.25], ["Zn", "4b", 0.5, 0, 0.25], ["As", "8j", 0.2197, 0.5933, 0]], "relaxed_in": "r²SCAN+rVV10", "starting_structure": "a calculated one from the Alexandria database"}, "ground_state": {"method": "r²SCAN+rVV10", "program": "dft", "energy_above_hull_meV_per_atom": 37, "magnetic_order": "none"}, "run_times": {"this_property": ["r²SCAN+rVV10 single point with band energies, 6 runs (12 atoms, 32 k-points): from 7 s (bands at 32 k-points) to 35 s (bands at 260 k-points) on 16 vCPUs, summing to 1.7 min.", "r²SCAN+rVV10 single point with band energies (12 atoms, 32 k-points, bands at 1 k-point): 14 s on 4 vCPUs (Intel Xeon).", "BoltzTraP2, band interpolation and Boltzmann transport (12 atoms, 4 bands, 563 irreducible k-points): 11 s on 4 vCPUs (AMD EPYC).", "Together these used 29 vCPU-minutes."]}}